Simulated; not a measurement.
{"formula": "HgB4O7", "space_group": "Pmn2_1", "property": "effective masses", "method": {"name": "r²SCAN without spin–orbit coupling or phonons, as the bare bands' conductivity masses, averaged over each edge's carriers at 300 K", "program": "The DFT code and BoltzTraP2 26.3.1", "known_error": "We have no test on bands as narrow as its holes', whose masses depend strongly on the functional, and whose real carriers often hop as small polarons, while in our tests the electrons' masses of 12 semiconductors were 8% off HSE06's."}, "notes": ["A carrier's mass is the harmonic mean over directions.", "The distance to the next band is the least at one k-point, among the states within 0.1 eV of the edge.", "Spin–orbit coupling on its heavy atoms can change the masses markedly.", "Coordinates of k are in the reciprocal axes of the conventional cell.", "The remaining notes are on the crystal's structure and ground state.", "The measured crystal that matches it was made under high pressure, and may be only metastable at normal pressure.", "A real form can lie above another if it is made at high pressure or temperature. DFT can also misrank two forms, as r²SCAN puts rutile above anatase, and hcp Co above bcc.", "The gap in r²SCAN is typically 20 to 30% too narrow, by our tests."], "structure": {"cell": {"a": 10.678, "b": 4.39, "c": 4.193}, "sites": [["Hg", "2a", 0, 0.1805, 0], ["B", "4b", 0.1204, 0.6734, 0.4933], ["B", "4b", 0.249, 0.8258, 0.9717], ["O", "2a", 0, 0.7742, 0.3846], ["O", "4b", 0.1343, 0.7287, 0.8321], ["O", "4b", 0.1398, 0.3535, 0.4192], ["O", "4b", 0.2227, 0.8646, 0.3283]], "relaxed_in": "r²SCAN", "starting_structure": "a measured one from the Crystallography Open Database"}, "values": {"electron_mass_mₑ": 0.76, "electron_masses_by_direction_mₑ": {"along b": 0.69, "along a": 0.76, "along c": 0.85}, "electron_density_of_states_mass_mₑ": 0.72, "effective_density_of_conduction_states_at_300_K_per_cm3": 1.5e+19, "conduction_bottom_at": "Γ", "distance_to_the_next_conduction_band_eV": 0.4, "hole_mass_mₑ": 3.7, "hole_masses_by_direction_mₑ": {"along c": 1.8, "along b": 4.3, "along a": "over 50"}, "hole_density_of_states_mass_mₑ": 7.6, "effective_density_of_valence_states_at_300_K_per_cm3": 5.3e+20, "valence_top_at": "zone-boundary point k = (0.5, 0.5, 0.5)", "distance_to_the_next_valence_band_eV": 0.0}, "ground_state": {"method": "r²SCAN", "program": "dft", "energy_above_hull_meV_per_atom": 34, "magnetic_order": "none"}, "notes_on_the_results": {"notes": ["Two bands meet at the valence top.", "The remaining notes are on the crystal's structure and ground state.", "The crystal lies 34 meV per atom above another structure of this formula, one from the Materials Project in space group Pbca."]}, "run_times": {"this_property": ["r²SCAN single point with band energies, 5 runs (24 atoms, 60 k-points): from 11 s (bands at 64 k-points) to 31 s (bands at 320 k-points) on 16 vCPUs (AMD EPYC), summing to 1.7 min.", "r²SCAN single point with band energies (24 atoms, 60 k-points, bands at 1 k-point): 16 s on 4 vCPUs (AMD EPYC).", "BoltzTraP2, band interpolation and Boltzmann transport (24 atoms, 6 bands, 563 irreducible k-points): 9 s on 4 vCPUs (AMD EPYC).", "Together these used 29 vCPU-minutes."]}}